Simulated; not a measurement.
{"formula": "CaGeSe2", "space_group": "P4/mmm", "property": "refractive index and optical absorption", "method": {"name": "r²SCAN by independent particles, moved to HSE06's gap, without excitons, local fields, phonons or spin–orbit coupling", "program": "dft", "known_error": "In our tests on 54 crystals with direct gaps over 1.2 eV, it missed the refractive index measured below the gap by 3% on average, while Abbe numbers were about a quarter too high, and absorption near the edge was often only half the measured."}, "caution": "Some of these results are doubtful; see the notes after them.", "structure": {"cell": {"a": 4.097, "c": 5.806}, "sites": [["Ca", "1a", 0, 0, 0], ["Ge", "1d", 0.5, 0.5, 0.5], ["Se", "1b", 0, 0, 0.5], ["Se", "1c", 0.5, 0.5, 0]], "relaxed_in": "r²SCAN", "starting_structure": "a calculated one from the Open Quantum Materials Database"}, "values": {"refractive_index_at_long_wavelengths": 4.05, "electronic_permittivity": 16.4, "refractive_index_at_589_nm": 5.19, "refractive_index_at_589_nm_by_polarisation": {"across c": 4.95, "along c": 5.73}, "birefringence_at_long_wavelengths": 0.192, "birefringence_at_589_nm": 0.787, "abbe_number": null, "onset_of_direct_absorption_at_1_per_μm_eV": 0.95, "onset_above_band_gap_eV": 0.16, "onset_of_direct_absorption_at_10_per_μm_eV": 1.47, "direct_absorption_at_589_nm_per_μm": 52, "efficiency_of_an_ideal_solar_cell_0.5_μm_thick_by_direct_absorption_percent": 23.4}, "ground_state": {"method": "r²SCAN", "program": "dft", "energy_above_hull_meV_per_atom": 81, "magnetic_order": "none"}, "notes_on_the_results": {"notes": ["Every transition is moved up by 0.21 eV, which makes the least direct gap 0.79 eV, as in HSE06. That is also its band gap.", "The transition across r²SCAN's least direct gap, at R, is allowed: its Kane energy 2|p|²/m is 1.90 eV, as a mean over polarisations (2.8 across c and 0.00 along c). Another strong transition lies only 0.13 eV higher, and isn't counted.", "Up to 8 eV, the mean ε₂, smoothed by 0.1 eV, has peaks of 32 at 2.3 eV, 7.5 at 5.8 eV and 5.8 at 7.4 eV.", "Light of 589 nm lies above the direct gap, so the index there is the real part of a complex one, which we haven't tested and which can change fast with the wavelength. The mean index doesn't rise from 656 nm to 486, where it is 5.30 and 3.38, so it has no Abbe number.", "Sunlight (AM1.5G) offers 55.3 mA/cm² above the band gap of 0.79 eV, of which a film 500 nm thick on a mirror, with no reflection at its front, absorbs 50.5. With only the radiative loss of a perfect absorber with that gap, a film's efficiency would be 23.4%.", "Spin–orbit coupling, which is left out, narrows the band gap by 0.05 eV, and may move the onsets by as much.", "The onsets share the error of HSE06's gap. In our tests on 27 semiconductors to which it gave under 1 eV, HSE06 missed the measured gap by 0.2 eV on average.", "The remaining notes are on the crystal's structure and ground state.", "Another structure of this formula, one from Alexandria in space group Pm, lies 42 meV per atom below the crystal.", "At its size, the gap in r²SCAN is typically 20 to 40% too narrow, by our tests, and can be under half the real one."]}, "run_times": {"this_property": ["HSE06 single point with band energies (4 atoms, 245 k-points, bands at 5 k-points): 12 s on 16 vCPUs (AMD EPYC).", "r²SCAN single point with independent-particle optics (4 atoms, 245 k-points, 52 bands, k·p interpolation between the k-points): 28 s on 4 vCPUs (AMD EPYC).", "r²SCAN single point with independent-particle optics (4 atoms, 245 k-points, 1 k-point for the optics, 12 empty bands): 6 s on 4 vCPUs (AMD EPYC).", "Together these used 5.5 vCPU-minutes."]}}